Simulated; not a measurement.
{"formula": "EuCd2Sb2", "space_group": "P-3m1", "property": "plasma frequency and Fermi velocity", "method": {"name": "r²SCAN+rVV10", "program": "The DFT code and BoltzTraP2 26.3.1", "known_error": "In our tests on 28 metals, its plasma frequencies missed the measured ones by 13% in the median and were mostly too high, most of all in the magnets Fe and FeSn, at 1.7 and 2.6 times the measured."}, "notes": ["BoltzTraP2 interpolated the bands from 1106 irreducible k-points. The sums over the Fermi surface are at 300 K, without spin–orbit coupling. The plasma frequency is Drude's, unscreened. All electrons are taken to have one mean free path λ, which isn't calculated. Correlations that make electrons heavier are left out.", "These are the figures of the magnetic order that is given, and can change much with that order.", "The remaining notes are on the crystal's structure and ground state.", "r²SCAN can make the volume of a compound of divalent Eu 5% too small."], "caution": "Some of these results are doubtful; see the notes after them.", "values": {"plasma_frequency_eV": 0.88, "rms_fermi_velocity_1e5_m_per_s": 3.59, "resistivity_times_mean_free_path_1e-16_ohm_m2": 250, "lowest_plasma_frequency_eV": 0.54, "highest_plasma_frequency_eV": 1.01, "resistivity_times_mean_free_path_along_best_axis_1e-16_ohm_m2": 203, "resistivity_times_mean_free_path_along_worst_axis_1e-16_ohm_m2": 473, "spin_polarisation_of_current_percent": 43}, "structure": {"cell": {"a": 4.712, "c": 7.613}, "sites": [["Eu", "1a", 0, 0, 0], ["Cd", "2d", "1/3", "2/3", 0.3659], ["Sb", "2d", "1/3", "2/3", 0.756]], "relaxed_in": "r²SCAN+rVV10", "starting_structure": "a calculated one from the Materials Project"}, "measured": ["The measured band gap is 0.52 eV, with the Fermi level in the valence band, at 4 K, by infrared transmission, on a single crystal, taken here to be of the form with space group P-3m1 (Nasrallah et al., arXiv:2409.18722, 2024).", "A measured gap includes the effects of vibrations and of spin–orbit coupling, which usually narrow it, and an optical one is lower again by the exciton's binding. Where the gap is indirect, a value that isn't said to be direct or indirect may be the lowest direct gap."], "ground_state": {"method": "r²SCAN+rVV10", "program": "dft", "energy_above_hull_meV_per_atom": 0, "magnetic_order": "ferromagnetic", "kind_of_order_is_decided_in_this_method": false}, "notes_on_the_results": {"notes": ["A gap has been measured in this crystal, though the bands that are used here have none. So it may really be no metal, and the results hold only for the calculated state.", "The plasma frequency is 1.01 eV in the ab plane and 0.54 along c, with a root mean square of 0.88.", "The resistivity times λ is 203 × 10⁻¹⁶ Ω m² in the ab plane and 473 along c, with a harmonic mean of 250.", "The mean plasma frequency is 0.74 eV for the majority spin and 0.47 eV for the minority spin, which add in squares. In these sums the two spins have 0.06 and 0.01 states per eV and atom, with root-mean-square velocities of 3.30 and 4.86 × 10⁵ m/s. With one relaxation time, the current's spin polarisation is 43%, in favour of the majority spin.", "r²SCAN+rVV10 puts europium's filled 4f states too high, so the real crystal may be a semiconductor, with no Fermi surface.", "In this method it has few carriers, whose number rests on a slight overlap of the bands, so these figures are only rough.", "The remaining notes are on the crystal's structure and ground state.", "The magnetic order is undecided, since the lowest states are too close to rank with confidence.", "r²SCAN puts europium's filled 4f states too high, which often closes a gap, and then makes its magnetic order unreliable. In that functional the crystal's electrons nearly fill whole bands, so the real one may well be a semiconductor.", "Spin–orbit coupling takes the ground state's density of states at the Fermi level from 0.07 to 0.10 per eV per atom.", "r²SCAN+rVV10 can choose the wrong magnetic order in a metal."]}, "run_times": {"this_property": ["r²SCAN+rVV10 single point with band energies, 7 runs (5 atoms, 864 k-points, spin-polarised): from 12 s (bands at 72 k-points) to 37 s (bands at 1,106 k-points) on 16 vCPUs, summing to 2.8 min.", "BoltzTraP2, band interpolation and Boltzmann transport, 4 runs (5 atoms, 9 bands): from 9 s (173 irreducible k-points) to 13 s (1,106 irreducible k-points) on 4 vCPUs (AMD EPYC), summing to 41 s.", "Together these used 48 vCPU-minutes."]}}